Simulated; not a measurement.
{"formula": "BaTi8O16", "space_group": "I-4", "property": "electric field gradients and quadrupole couplings", "method": {"name": "r²SCAN+U (U = 1.4 eV on Ti)", "program": "dft", "known_error": "In our tests on 74 crystals, none a known magnet or with a U, 83 quadrupole couplings lay typically 10% from the measured ones, but small ones can be far off, and in four salts with nearly degenerate d orbitals Fe's Mössbauer splittings were mostly 1.6 to 3 times too large."}, "notes": ["The gradients are for atoms at rest. Vzz is the tensor's principal value of largest size. A coupling is the size of eQVzz/h, for the isotope's tabulated quadrupole moment Q (Stone, IAEA, INDC(NDS)-0833, 2021). A site's number counts its element's sites in the structure's order.", "The gradients are those of the magnetic state, whose order, uneven filling of the orbitals or slight distortion can give a site a gradient or an asymmetry that the structure's symmetry forbids. Where it makes a site's atoms differ, the largest is given. An NQR line leaves out the hyperfine field of that order, which would split it.", "The remaining notes are on the crystal's structure and ground state.", "r²SCAN+U can choose the wrong magnetic order, or give one to a crystal that really has none.", "A U can give moments to a compound with one d electron that really has none, as it does the metal SrVO₃, and VO₂, whose ions really pair.", "With a U, an order of the d orbitals can distort a crystal far more than it really does."], "caution": "Some of these results are doubtful; see the notes after them.", "structure": {"cell": {"a": 14.339, "c": 5.965}, "sites": [["Ba", "2a", 0, 0, 0], ["Ba", "2c", 0, 0.5, 0.25], ["Ti", "8g", 0.0876, 0.2332, 0.5001], ["Ti", "8g", 0.0906, 0.7361, 0.7551], ["Ti", "8g", 0.0943, 0.2457, 0.0023], ["Ti", "8g", 0.095, 0.7448, 0.2469], ["O", "8g", 0.0207, 0.6773, 0.9963], ["O", "8g", 0.0229, 0.1778, 0.2453], ["O", "8g", 0.0231, 0.6806, 0.5049], ["O", "8g", 0.0249, 0.1781, 0.7543], ["O", "8g", 0.143, 0.313, 0.2532], ["O", "8g", 0.1453, 0.8182, 0.9866], ["O", "8g", 0.1483, 0.3084, 0.7457], ["O", "8g", 0.1492, 0.812, 0.5129]], "relaxed_in": "r²SCAN+U (U = 1.4 eV on Ti)", "starting_structure": "a calculated one from the Alexandria database"}, "values": {"sites": {"Ba1": {"Vzz_1e21_V_per_m2": 6.6, "asymmetry": 0.0, "isotope": "137Ba", "quadrupole_coupling_size_MHz": 37.7, "highest_NQR_line_MHz": 18.8}, "Ba2": {"Vzz_1e21_V_per_m2": 5.09, "asymmetry": 0.0, "isotope": "137Ba", "quadrupole_coupling_size_MHz": 29.0, "highest_NQR_line_MHz": 14.5}, "Ti1": {"Vzz_1e21_V_per_m2": 3.6, "asymmetry": 0.8, "Vzz_axis": "at right angles to c", "isotope": "49Ti", "quadrupole_coupling_size_MHz": 21.5, "highest_NQR_line_MHz": 4.29}, "Ti2": {"Vzz_1e21_V_per_m2": 1.92, "asymmetry": 0.57, "Vzz_axis": "at right angles to c", "isotope": "49Ti", "quadrupole_coupling_size_MHz": 11.5, "highest_NQR_line_MHz": 2.37}, "Ti3": {"Vzz_1e21_V_per_m2": 2.94, "asymmetry": 0.31, "Vzz_axis": "at 60° to its shortest bond (to O)", "isotope": "49Ti", "quadrupole_coupling_size_MHz": 17.6, "highest_NQR_line_MHz": 3.73}, "Ti4": {"Vzz_1e21_V_per_m2": 5.48, "asymmetry": 0.25, "Vzz_axis": "at 25° to its shortest bond (to O)", "isotope": "49Ti", "quadrupole_coupling_size_MHz": 32.7, "highest_NQR_line_MHz": 6.97}, "O1": {"Vzz_1e21_V_per_m2": -0.57, "asymmetry": 0.98, "isotope": "17O", "quadrupole_coupling_size_MHz": 0.353, "highest_NQR_line_MHz": 0.094}, "O2": {"Vzz_1e21_V_per_m2": -1.5, "asymmetry": 0.33, "isotope": "17O", "quadrupole_coupling_size_MHz": 0.93, "highest_NQR_line_MHz": 0.273}, "O3": {"Vzz_1e21_V_per_m2": -0.47, "asymmetry": 0.78, "isotope": "17O", "quadrupole_coupling_size_MHz": 0.289, "highest_NQR_line_MHz": 0.079}, "O4": {"Vzz_1e21_V_per_m2": 0.53, "asymmetry": 0.89, "isotope": "17O", "quadrupole_coupling_size_MHz": 0.326, "highest_NQR_line_MHz": 0.088}, "O5": {"Vzz_1e21_V_per_m2": -2.39, "asymmetry": 0.5, "isotope": "17O", "quadrupole_coupling_size_MHz": 1.48, "highest_NQR_line_MHz": 0.425}, "O6": {"Vzz_1e21_V_per_m2": 1.72, "asymmetry": 0.82, "isotope": "17O", "quadrupole_coupling_size_MHz": 1.06, "highest_NQR_line_MHz": 0.29}, "O7": {"Vzz_1e21_V_per_m2": -2.74, "asymmetry": 0.38, "isotope": "17O", "quadrupole_coupling_size_MHz": 1.7, "highest_NQR_line_MHz": 0.495}, "O8": {"Vzz_1e21_V_per_m2": -1.32, "asymmetry": 0.7, "isotope": "17O", "quadrupole_coupling_size_MHz": 0.819, "highest_NQR_line_MHz": 0.228}}}, "ground_state": {"method": "r²SCAN+U", "program": "dft", "energy_above_hull_meV_per_atom": 4, "magnetic_order": "antiferromagnetic", "kind_of_order_is_decided_in_this_method": false}, "notes_on_the_results": {"notes": ["Where the asymmetry is near 1, Vzz's sign and axis say little.", "The remaining notes are on the crystal's structure and ground state.", "The crystal's relaxation began in space group I4_1/a with 50 atoms in the primitive cell, and didn't keep that symmetry.", "Against the structure on which the magnetic orders were first compared, the lowest one's relaxation shifts atoms by up to 0.07 Å.", "The electrons with a U may settle in several states, and this is the lowest that a search found in this cell."]}, "run_times": {"this_property": ["r²SCAN+U single point with electric field gradients (100 atoms, 96 k-points, spin-polarised): 38 min on 32 vCPUs (Intel Xeon)."]}}